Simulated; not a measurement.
{"formula": "RbGa3P6O20", "space_group": "C222_1", "property": "electric field gradients and quadrupole couplings", "method": {"name": "r²SCAN", "program": "dft", "known_error": "In our tests on 74 crystals, 83 quadrupole couplings of various elements lay typically 10% from the measured ones, and within 25% four times in five, though small ones can be far off."}, "notes": ["The gradients are for atoms at rest. Vzz is the tensor's principal value of largest size. A coupling is the size of eQVzz/h, for the isotope's tabulated quadrupole moment Q (Stone, IAEA, INDC(NDS)-0833, 2021). A site's number counts its element's sites in the structure's order.", "The remaining notes are on the crystal's structure and ground state.", "The gap in r²SCAN is typically 20 to 30% too narrow, by our tests."], "structure": {"cell": {"a": 10.017, "b": 13.104, "c": 12.081}, "sites": [["Rb", "4a", 0.0282, 0, 0], ["Ga", "4a", 0.6363, 0, 0], ["Ga", "4b", 0, 0.2554, 0.25], ["Ga", "4b", 0, 0.7948, 0.25], ["P", "8c", 0.055, 0.2949, 0.512], ["P", "8c", 0.2305, 0.3632, 0.6832], ["P", "8c", 0.2385, 0.4358, 0.2234], ["O", "8c", 0.0152, 0.2085, 0.5882], ["O", "8c", 0.0351, 0.3878, 0.9776], ["O", "8c", 0.0802, 0.2585, 0.3965], ["O", "8c", 0.1215, 0.1451, 0.1993], ["O", "8c", 0.1296, 0.3592, 0.2081], ["O", "8c", 0.1299, 0.0984, 0.7688], ["O", "8c", 0.1417, 0.3066, 0.7604], ["O", "8c", 0.1888, 0.4809, 0.6866], ["O", "8c", 0.1993, 0.3356, 0.5574], ["O", "8c", 0.2427, 0.0054, 0.6137]], "relaxed_in": "r²SCAN", "starting_structure": "a measured one from the Crystallography Open Database"}, "values": {"sites": {"Rb": {"Vzz_1e21_V_per_m2": -3.78, "asymmetry": 0.46, "isotope": "87Rb", "quadrupole_coupling_size_MHz": 12.2, "highest_NQR_line_MHz": 6.32}, "Ga1": {"Vzz_1e21_V_per_m2": 1.95, "asymmetry": 0.18, "Vzz_axis": "at 61° to its shortest bond (to O)", "isotope": "69Ga", "quadrupole_coupling_size_MHz": 8.07, "highest_NQR_line_MHz": 4.06}, "Ga2": {"Vzz_1e21_V_per_m2": -1.72, "asymmetry": 0.31, "Vzz_axis": "towards a neighbouring O", "isotope": "69Ga", "quadrupole_coupling_size_MHz": 7.13, "highest_NQR_line_MHz": 3.62}, "Ga3": {"Vzz_1e21_V_per_m2": -0.89, "asymmetry": 0.19, "Vzz_axis": "along a", "isotope": "69Ga", "quadrupole_coupling_size_MHz": 3.68, "highest_NQR_line_MHz": 1.85}, "P1": {"Vzz_1e21_V_per_m2": 5.76, "asymmetry": 0.62}, "P2": {"Vzz_1e21_V_per_m2": -5.76, "asymmetry": 0.51}, "P3": {"Vzz_1e21_V_per_m2": 5.35, "asymmetry": 0.58}, "O1": {"Vzz_1e21_V_per_m2": 9.77, "asymmetry": 0.36, "isotope": "17O", "quadrupole_coupling_size_MHz": 6.05, "highest_NQR_line_MHz": 1.77}, "O2": {"Vzz_1e21_V_per_m2": 13.4, "asymmetry": 0.06, "isotope": "17O", "quadrupole_coupling_size_MHz": 8.32, "highest_NQR_line_MHz": 2.49}, "O3": {"Vzz_1e21_V_per_m2": 10.8, "asymmetry": 0.27, "isotope": "17O", "quadrupole_coupling_size_MHz": 6.71, "highest_NQR_line_MHz": 1.99}, "O4": {"Vzz_1e21_V_per_m2": 10.1, "asymmetry": 0.26, "isotope": "17O", "quadrupole_coupling_size_MHz": 6.26, "highest_NQR_line_MHz": 1.85}, "O5": {"Vzz_1e21_V_per_m2": 11.1, "asymmetry": 0.12, "isotope": "17O", "quadrupole_coupling_size_MHz": 6.88, "highest_NQR_line_MHz": 2.06}, "O6": {"Vzz_1e21_V_per_m2": 10.2, "asymmetry": 0.29, "isotope": "17O", "quadrupole_coupling_size_MHz": 6.32, "highest_NQR_line_MHz": 1.87}, "O7": {"Vzz_1e21_V_per_m2": 9.91, "asymmetry": 0.3, "isotope": "17O", "quadrupole_coupling_size_MHz": 6.13, "highest_NQR_line_MHz": 1.81}, "O8": {"Vzz_1e21_V_per_m2": 13.0, "asymmetry": 0.58, "isotope": "17O", "quadrupole_coupling_size_MHz": 8.06, "highest_NQR_line_MHz": 2.29}, "O9": {"Vzz_1e21_V_per_m2": 12.8, "asymmetry": 0.55, "isotope": "17O", "quadrupole_coupling_size_MHz": 7.91, "highest_NQR_line_MHz": 2.26}, "O10": {"Vzz_1e21_V_per_m2": 10.2, "asymmetry": 0.44, "isotope": "17O", "quadrupole_coupling_size_MHz": 6.33, "highest_NQR_line_MHz": 1.83}}}, "ground_state": {"method": "r²SCAN", "program": "dft", "energy_above_hull_meV_per_atom": 0, "magnetic_order": "none"}, "notes_on_the_results": {"notes": ["By Löwdin's projections, Ga1's p orbital along the axis of Vzz holds 0.37 electrons, and the two across it 0.39 each on average; Ga2's p orbital along the axis of Vzz holds 0.41 electrons, and the two across it 0.41 each on average; Ga3's p orbital along the axis of Vzz holds 0.42 electrons, and the two across it 0.42 each on average. These counts move charge from anions to cations, so they compare only between sites with like neighbours, and to about 0.03 electron. In our tests an imbalance of under 0.2 electron followed the gradient poorly."]}, "run_times": {"this_property": ["r²SCAN single point with electric field gradients (60 atoms, 63 k-points): 37 s on 16 vCPUs (AMD EPYC).", "r²SCAN single point (60 atoms, 63 k-points): 66 s on 16 vCPUs (AMD EPYC).", "Together these used 27 vCPU-minutes."]}}